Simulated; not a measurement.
{"formula": "CuInS2", "space_group": "Pnma", "property": "orbital make-up of the electronic states", "method": {"name": "r²SCAN, with Löwdin's projections of the states", "program": "our DFT code", "known_error": "In our tests on 61 crystals, our DFT code and VASP agreed within 0.05 eV on a centre and 1 point on a share nine times in ten, but another choice of orbitals often changes a share by 10 to 60% of itself, and typically moves a centre by 0.1 eV, or by 0.3 for an early metal's d and 0.7 for a metal's p."}, "notes": ["Our DFT code projects the states on free atoms' orbitals, made orthogonal by Löwdin's method, and our own script averages over energy, so counts and shares are approximate.", "A shell's centre is the mean energy of the middle 80% of its filled states, over all its element's atoms, and its marks are the means around their 10% and 90% points. Its count includes its share of the bonds, so a formally empty shell has one too.", "Energies are from the valence-band top, and states are counted down to −12 eV, or −17 for In 5s, In 5p and S 3p. A shell may have gaps between its marks, so its centre is a mean and needn't be a level. Weight in a distant band can pull a mark far out, and the centre too.", "The shares of the highest filled and the lowest empty state are means over any states that are degenerate with them. Those within 0.3 eV can differ, since a flatter band nearby can outweigh that state.", "The rest of the states lies in shells that aren't named, such as most elements' outer s, or in no orbital, as between the atoms. At the lowest empty state it is so large that the named shells are a poor description. Most metals' empty p shells aren't projected on, so their neighbours' counts and shares take in part of that weight.", "These states are calculated without spin–orbit coupling, which would split In 5p.", "The remaining notes are on the crystal's structure and ground state.", "r²SCAN puts Cu's and Ag's filled d levels too high, so such a compound's gap is typically 0.6 to 1.1 eV too narrow, and can close."], "structure": {"cell": {"a": 12.884, "b": 3.835, "c": 6.325}, "sites": [["Cu", "4c", 0.0583, 0.25, 0.0708], ["In", "4c", 0.3599, 0.25, 0.0218], ["S", "4c", 0.0353, 0.25, 0.7269], ["S", "4c", 0.2008, 0.25, 0.2727]], "relaxed_in": "r²SCAN", "starting_structure": "a calculated one from the Open Quantum Materials Database"}, "values": {"filled_shells": {"Cu 3d": {"electrons_per_atom": 9.7, "centre_eV": -1.67, "lower_mark_eV": -3.4, "upper_mark_eV": -0.5}, "In 5s": {"electrons_per_atom": 1.0, "centre_eV": -6.15, "lower_mark_eV": -12.5, "upper_mark_eV": -1.7}, "In 5p": {"electrons_per_atom": 1.5, "centre_eV": null, "lower_mark_eV": null, "upper_mark_eV": -1.6}, "S 3p": {"electrons_per_atom": 4.8, "centre_eV": -3.26, "lower_mark_eV": -5.9, "upper_mark_eV": -0.6}}, "shares_within_0.3_eV_of_the_valence_band_top_percent": {"S 3p": 49, "Cu 3d": 45, "In 5p": 2, "the rest": 4}, "shares_within_0.3_eV_of_the_conduction_band_bottom_percent": {"In 5s": 42, "S 3p": 24, "Cu 3d": 4, "In 5p": 2, "the rest": 28}, "shares_of_the_highest_filled_state_percent": {"S 3p": 56, "Cu 3d": 42, "In 5p": 1, "the rest": 1}, "shares_of_the_lowest_empty_state_percent": {"In 5s": 44, "S 3p": 7, "Cu 3d": 5, "the rest": 43}}, "ground_state": {"method": "r²SCAN", "program": "our DFT code", "energy_above_hull_meV_per_atom": 66, "magnetic_order": "none"}, "notes_on_the_results": {"notes": ["Part of In 5p lies far down, among the s bands, which pull its lower mark down to −13.5 eV, and can pull its centre too, which comes out at −6.64 eV, so neither is given as a value.", "The remaining notes are on the crystal's structure and ground state.", "The crystal lies 66 meV per atom above another structure of this formula, a measured one (COD 9009929) in space group I-42d."]}, "run_times": {"this_property": ["Our DFT code, r²SCAN single point with density of states (16 atoms, 120 k-points, 675-point k-mesh for the density of states): 26 s on 16 vCPUs (AMD EPYC)."]}}